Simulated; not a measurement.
{"formula": "AgV2(PO4)(P2O7)", "space_group": "C2/c", "property": "Bader charges", "method": {"name": "r²SCAN+U (U = 1 eV on V), with Bader's analysis of the density", "program": "our DFT code", "known_error": "In our tests on over 100 crystals, our DFT code's and VASP's mean charges of an element differed by 0.01 e in the median, and by about 0.3 e at most, in perchlorates, where our DFT code's match a calculation with all the electrons."}, "notes": ["Sites are numbered by element in the order of the structure's list, and are given only where an element's atoms differ by 0.05 e or more.", "A Bader charge is not an oxidation state: in a salt it's usually smaller, and in an alloy it also counts how the atoms share the space.", "Our own script averages the atoms' charges, and gives any maximum of the density on a bond between two like atoms of a non-metal or metalloid to those atoms.", "The remaining notes are on the crystal's structure and ground state.", "In our tests on oxides, the gap in r²SCAN with a U missed measured ones by 0.5 eV on average, and was about as often too wide as too narrow.", "r²SCAN+U can choose the wrong magnetic order, or give one to a crystal that really has none."], "structure": {"cell": {"a": 11.584, "b": 8.569, "c": 8.765, "beta": 114.35}, "sites": [["Ag", "4c", 0.25, 0.25, 0], ["V", "8f", 0.1249, 0.239, 0.5406], ["P", "4e", 0, 0.9581, 0.25], ["P", "8f", 0.1121, 0.438, 0.215], ["O", "4e", 0, 0.5154, 0.25], ["O", "8f", 0.0552, 0.331, 0.0648], ["O", "8f", 0.0702, 0.0551, 0.4064], ["O", "8f", 0.1004, 0.1477, 0.7283], ["O", "8f", 0.1878, 0.344, 0.3762], ["O", "8f", 0.1875, 0.4276, 0.6927]], "relaxed_in": "r²SCAN+U (U = 1 eV on V)", "starting_structure": "a calculated one from the Materials Project"}, "values": {"mean_charges_e": {"Ag": 0.77, "V": 2.06, "P": 3.89, "O": -1.5}, "charges_of_unlike_sites_e": {"O1": -1.61, "O2": -1.51, "O3": -1.48, "O4": -1.46, "O5": -1.51, "O6": -1.5}, "mean_basin_volumes_Å3": {"Ag": 20.6, "V": 8.0, "P": 2.7, "O": 13.9}}, "ground_state": {"method": "r²SCAN+U", "program": "our DFT code", "energy_above_hull_meV_per_atom": 7, "magnetic_order": "ferromagnetic"}, "notes_on_the_results": {"notes": ["The remaining notes are on the crystal's structure and ground state.", "The crystal's relaxation began in space group C2 with 34 atoms in the primitive cell, and ended within 0.03 Å of the higher symmetry of space group C2/c."]}, "run_times": {"this_property": ["Our DFT code, r²SCAN+U single point with Bader charges (34 atoms, 144 k-points, spin-polarised): 2.4 min on 16 vCPUs (AMD EPYC)."]}}